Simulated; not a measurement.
{"material": "amorphous B₁O₁.₀₉N₀.₂₇ on monolayer MoS₂", "family": "amorphous insulators on monolayer channels", "design": {"channel": "MoS2", "host": "B", "guest": null, "share": 0.5, "nitrogen": 0.2}, "what": "one periodic stack of amorphous B₁O₁.₀₉N₀.₂₇ and monolayer MoS₂, with two interfaces", "formula": "Mo12B64H8N18O73S24", "method": "A stack is periodic, with one perfect trigonal prismatic sheet of 12 formula units between the two faces of a film of the insulator. The film was melted and quenched alone by the learned potential PET-MAD, with every mass set to 25 u, and four hydrogens on each face, which extra anions balance (two H₂O in an oxide). Restraints kept it within 21 Å, the anions apart, and each hydrogen on an anion near its face. That potential, with D3's dispersion, laid the sheet on the film and set the stack's height. Then r²SCAN+rVV10 relaxed its atoms for up to about eight steps at Γ, and r²SCAN at one other k-point lined up the sheet and the film's middle by the potentials at their atoms. The insulator's edges are medians over 6 cells of the glass alone, which PET-MAD quenched and r²SCAN relaxed. They are from PBE0 with 1/ε∞ of exact exchange, in one snapshot of PET-MAD's zero-point and 300 K vibrations. The sheet is cut from the 2H crystal, as r²SCAN+rVV10 relaxes that. Its edges are the free sheet's in HSE06, each moved as spin–orbit coupling moves r²SCAN's. The code is our DFT code, but for the crystal, the spin–orbit shifts and the glass's ε∞, which are VASP's.", "check_against_measurements": {"summary": "This method failed its check, against 20 barriers for holes by photoemission on MoS₂ and WS₂ of one or more layers. A change of insulator was 1.31 eV off (root mean square), where 0.5 was allowed and predicting no change gives 1.28. The values were 1.0 eV off, and the worst, one each of TiO₂ and ZnO, 2.5 eV. Three changes of channel on silica were 0.95 eV off, against 0.57. Six conduction edges by internal photoemission were from 0.4 eV too low to 1.4 eV too high. These figures are from before hydrogen was tethered to the anions in the melt. The channel's gap, which the barrier for electrons subtracts, is unchecked, as are the density, the permittivity and the bonds.", "properties": {}}, "caveats": ["The barriers rest on the dipoles of the film's faces, which the potential and the assumed amount of hydrogen set, and the standard errors leave that out. The potential feels no long-range field, and nothing keeps a film unpolarised. So a stack's barriers are for the film's middle, between faces whose own can differ by 2 eV. An insulator that is grown on a sheet may meet it quite differently, and its screening of the sheet's gap isn't included.", "A stack has a gap if r²SCAN gives it over 0.3 eV at its one k-point. The others are averaged in, and the mean is unsound if they are the majority.", "By our own rule, a cell is partly crystallised if its cations' strongest Bragg peak is over half a perfect crystal's. Glassy ones have 0.15 to 0.4 of it, and some lie between.", "The hybrid's gaps of these glasses can miss those of real films by about 2 eV either way. Silica's is 9.9 eV against a measured 8.9 (Afanas'ev and Stesmans, 2000).", "The quick quench leaves defects in some films, such as molecules of water, or silicon with under four anions."], "this_stack": {"electron_barrier_ev": 1.676, "hole_barrier_ev": 4.603, "r2scan_gap_at_one_k_point_ev": 1.023}, "mean_of_all_stacks": {"electron_barrier_ev": 3.092, "hole_barrier_ev": 3.188, "percent_with_a_gap": 93.75}, "partly_crystallised": false, "strongest_bragg_peak_of_the_cations": 0.138, "closest_pair_across_without_hydrogen": {"atoms": "S–O", "angstrom": 3.0}, "hydrogens_on_no_anion": 0, "quench_ps": 15.0, "structure_from_learned_potential": {"lattice_angstrom": [[11.0, 0.0, 0.0], [-5.5, 9.526, 0.0], [0.0, 0.0, 28.752]], "sites_fractional": [["Mo", 0.144, 0.6492, 0.0591], ["S", 0.8117, 0.3167, 0.0043], ["S", 0.8115, 0.3141, 0.112], ["Mo", 0.3113, 0.983, 0.0582], ["S", 0.9761, 0.6479, 0.0057], ["S", 0.9768, 0.6499, 0.1132], ["Mo", 0.145, 0.1498, 0.0582], ["S", 0.8112, 0.8167, 0.0041], ["S", 0.8092, 0.8166, 0.1119], ["Mo", 0.3113, 0.4834, 0.0586], ["S", 0.9781, 0.1497, 0.004], ["S", 0.9774, 0.1489, 0.1121], ["Mo", 0.4771, 0.8159, 0.0583], ["S", 0.1448, 0.4836, 0.0046], ["S", 0.144, 0.4819, 0.1128], ["Mo", 0.4777, 0.3164, 0.0584], ["S", 0.1444, 0.9824, 0.0042], ["S", 0.1457, 0.984, 0.1122], ["Mo", 0.6431, 0.6495, 0.058], ["S", 0.312, 0.3176, 0.0043], ["S", 0.3117, 0.3169, 0.1124], ["Mo", 0.8105, 0.9828, 0.0579], ["S", 0.4761, 0.6494, 0.0043], ["S", 0.4776, 0.6505, 0.1125], ["Mo", 0.644, 0.1485, 0.058], ["S", 0.3099, 0.8155, 0.0045], ["S", 0.3116, 0.8175, 0.1126], ["Mo", 0.81, 0.482, 0.059], ["S", 0.4775, 0.1498, 0.0041], ["S", 0.478, 0.1499, 0.1123], ["Mo", 0.9772, 0.8163, 0.0586], ["S", 0.644, 0.4822, 0.0045], ["S", 0.6431, 0.4835, 0.1126], ["Mo", 0.9784, 0.3157, 0.0582], ["S", 0.6435, 0.9818, 0.0039], ["S", 0.6441, 0.9824, 0.1122], ["O", 0.4194, 0.1721, 0.5593], ["O", 0.9099, 0.6084, 0.7693], ["B", 0.1639, 0.0371, 0.3404], ["O", 0.4672, 0.3825, 0.5226], ["O", 0.6963, 0.625, 0.4772], ["O", 0.8815, 0.8116, 0.2766], ["B", 0.074, 0.7915, 0.6383], ["B", 0.5608, 0.746, 0.8718], ["N", 0.635, 0.1866, 0.4206], ["O", 0.6035, 0.065, 0.6786], ["B", 0.7062, 0.1627, 0.3818], ["B", 0.5154, 0.6047, 0.6451], ["B", 0.566, 0.8428, 0.797], ["N", 0.4987, 0.9124, 0.8181], ["O", 0.3886, 0.0562, 0.7015], ["B", 0.0605, 0.3839, 0.4868], ["B", 0.7136, 0.902, 0.5526], ["O", 0.6426, 0.774, 0.523], ["O", 0.8032, 0.6294, 0.2187], ["O", 0.0436, 0.7056, 0.9093], ["O", 0.1704, 0.9649, 0.8419], ["B", 0.2231, 0.3537, 0.4462], ["N", 0.1325, 0.2018, 0.4458], ["N", 0.4225, 0.0883, 0.8231], ["B", 0.0874, 0.0026, 0.7469], ["B", 0.4544, 0.7687, 0.7229], ["B", 0.8709, 0.5497, 0.6065], ["N", 0.0204, 0.8638, 0.7719], ["O", 0.0695, 0.0714, 0.5199], ["O", 0.9224, 0.3225, 0.2295], ["O", 0.8745, 0.9166, 0.6874], ["B", 0.6521, 0.3851, 0.6369], ["N", 0.0687, 0.0549, 0.3667], ["B", 0.7888, 0.2981, 0.2214], ["B", 0.0469, 0.1068, 0.4109], ["B", 0.4701, 0.259, 0.5219], ["O", 0.2457, 0.8131, 0.2829], ["O", 0.0556, 0.8544, 0.5367], ["N", 0.094, 0.1156, 0.7693], ["N", 0.4022, 0.84, 0.6944], ["O", 0.3054, 0.1065, 0.632], ["B", 0.4208, 0.4524, 0.4963], ["O", 0.6029, 0.026, 0.3699], ["B", 0.4193, 0.8496, 0.8595], ["B", 0.9145, 0.9647, 0.3723], ["B", 0.121, 0.5996, 0.6137], ["O", 0.8997, 0.0239, 0.4135], ["B", 0.6798, 0.2782, 0.7795], ["O", 0.4525, 0.5738, 0.2405], ["N", 0.5427, 0.6536, 0.5952], ["B", 0.5543, 0.103, 0.2432], ["O", 0.1444, 0.1352, 0.2128], ["O", 0.0021, 0.3929, 0.308], ["O", 0.3941, 0.5054, 0.662], ["O", 0.7973, 0.7009, 0.7266], ["B", 0.7889, 0.511, 0.2368], ["O", 0.7044, 0.1557, 0.6047], ["B", 0.8922, 0.4903, 0.4751], ["B", 0.2797, 0.7826, 0.6653], ["B", 0.4096, 0.2004, 0.6067], ["O", 0.399, 0.9536, 0.4214], ["O", 0.2258, 0.9075, 0.4782], ["N", 0.7453, 0.421, 0.4617], ["O", 0.2782, 0.6402, 0.2415], ["B", 0.5297, 0.0437, 0.4063], ["O", 0.2572, 0.8421, 0.5547], ["B", 0.1282, 0.2217, 0.2343], ["O", 0.3808, 0.6262, 0.7277], ["B", 0.7775, 0.564, 0.4684], ["O", 0.0295, 0.5111, 0.7294], ["O", 0.175, 0.429, 0.6983], ["O", 0.8689, 0.8652, 0.4991], ["B", 0.9345, 0.7112, 0.8902], ["B", 0.6321, 0.2771, 0.4552], ["B", 0.6884, 0.6278, 0.8891], ["O", 0.7574, 0.5269, 0.6302], ["N", 0.6531, 0.7162, 0.6633], ["O", 0.8365, 0.655, 0.3417], ["N", 0.3722, 0.2863, 0.8263], ["B", 0.3118, 0.5185, 0.6966], ["O", 0.0891, 0.5067, 0.5785], ["O", 0.6973, 0.3071, 0.6601], ["B", 0.299, 0.9778, 0.845], ["N", 0.0611, 0.336, 0.7733], ["B", 0.8434, 0.7692, 0.3204], ["O", 0.7963, 0.4823, 0.2831], ["O", 0.8637, 0.4798, 0.5669], ["B", 0.8403, 0.5411, 0.3258], ["B", 0.4178, 0.6761, 0.2459], ["O", 0.8064, 0.6451, 0.912], ["B", 0.9136, 0.4936, 0.7532], ["B", 0.9023, 0.3667, 0.341], ["O", 0.9381, 0.7748, 0.8487], ["O", 0.8794, 0.4711, 0.3565], ["B", 0.8864, 0.7672, 0.2321], ["O", 0.6054, 0.77, 0.826], ["O", 0.5162, 0.2185, 0.4842], ["O", 0.3638, 0.4113, 0.4527], ["O", 0.4529, 0.7679, 0.8865], ["B", 0.6657, 0.174, 0.6494], ["O", 0.7628, 0.8856, 0.594], ["O", 0.6826, 0.1612, 0.2268], ["O", 0.2349, 0.6568, 0.6401], ["O", 0.8055, 0.3611, 0.7598], ["B", 0.3987, 0.9077, 0.5455], ["N", 0.1296, 0.0066, 0.6971], ["O", 0.705, 0.0148, 0.5419], ["B", 0.0015, 0.93, 0.5179], ["B", 0.5192, 0.0477, 0.8058], ["O", 0.5745, 0.8401, 0.7496], ["O", 0.9847, 0.8405, 0.6354], ["O", 0.0797, 0.6622, 0.2291], ["B", 0.4605, 0.2345, 0.8154], ["B", 0.3568, 0.9311, 0.4662], ["B", 0.9103, 0.7272, 0.7553], ["B", 0.6337, 0.0446, 0.5767], ["B", 0.4659, 0.9941, 0.694], ["B", 0.0752, 0.1759, 0.4931], ["N", 0.4357, 0.0411, 0.2622], ["N", 0.2073, 0.8571, 0.657], ["B", 0.0862, 0.4231, 0.7353], ["B", 0.9773, 0.474, 0.5491], ["O", 0.6345, 0.1368, 0.7804], ["O", 0.6246, 0.7031, 0.9029], ["O", 0.3106, 0.8737, 0.8698], ["O", 0.923, 0.6311, 0.4732], ["O", 0.1581, 0.4333, 0.4517], ["B", 0.308, 0.9582, 0.2867], ["B", 0.5195, 0.6479, 0.5483], ["B", 0.078, 0.2252, 0.7722], ["B", 0.045, 0.869, 0.8212], ["B", 0.2064, 0.7096, 0.2509], ["O", 0.5239, 0.808, 0.2543], ["O", 0.8296, 0.234, 0.3586], ["O", 0.6243, 0.5356, 0.8544], ["B", 0.0024, 0.934, 0.6727], ["O", 0.7605, 0.3997, 0.208], ["O", 0.1191, 0.3165, 0.2588], ["B", 0.67, 0.7651, 0.6169], ["O", 0.9673, 0.859, 0.1998], ["B", 0.7421, 0.7513, 0.4971], ["B", 0.2603, 0.0129, 0.6745], ["B", 0.7729, 0.7793, 0.6956], ["O", 0.5967, 0.3255, 0.7987], ["O", 0.8174, 0.8529, 0.3502], ["O", 0.0155, 0.6449, 0.6213], ["B", 0.0091, 0.3435, 0.2658], ["N", 0.9785, 0.4468, 0.5004], ["B", 0.1798, 0.868, 0.5228], ["N", 0.245, 0.0146, 0.3157], ["O", 0.4225, 0.5664, 0.517], ["O", 0.4438, 0.9283, 0.5004], ["O", 0.4922, 0.9524, 0.5816], ["O", 0.5208, 0.3339, 0.6208], ["O", 0.0459, 0.2713, 0.513], ["H", 0.3716, 0.4848, 0.2334], ["H", 0.0286, 0.9564, 0.2091], ["H", 0.0663, 0.598, 0.2042], ["H", 0.4915, 0.8732, 0.2611], ["H", 0.667, 0.4862, 0.8406], ["H", 0.2685, 0.2227, 0.8309], ["H", 0.1343, 0.7591, 0.8943], ["H", 0.4039, 0.3889, 0.8237]]}, "structure_after_r2scan": {"lattice_angstrom": [[11.0, 0.0, 0.0], [-5.5, 9.526, 0.0], [0.0, 0.0, 28.752]], "sites_fractional": [["Mo", 0.0977, 0.6224, 0.0641], ["S", 0.7652, 0.2889, 0.0099], ["S", 0.7651, 0.2876, 0.1182], ["Mo", 0.2651, 0.9557, 0.0636], ["S", 0.9304, 0.6211, 0.0102], ["S", 0.9312, 0.6225, 0.1186], ["Mo", 0.0987, 0.1223, 0.064], ["S", 0.7652, 0.7894, 0.0099], ["S", 0.7645, 0.7884, 0.1184], ["Mo", 0.2653, 0.456, 0.0641], ["S", 0.9315, 0.122, 0.0098], ["S", 0.9322, 0.1218, 0.1186], ["Mo", 0.4313, 0.7886, 0.0639], ["S", 0.0982, 0.4557, 0.0099], ["S", 0.0984, 0.4559, 0.1185], ["Mo", 0.432, 0.2892, 0.0641], ["S", 0.0978, 0.9555, 0.0094], ["S", 0.0996, 0.9562, 0.1178], ["Mo", 0.5982, 0.6223, 0.064], ["S", 0.2655, 0.2894, 0.0098], ["S", 0.2653, 0.2893, 0.1184], ["Mo", 0.7648, 0.9553, 0.0642], ["S", 0.4315, 0.6221, 0.0096], ["S", 0.4317, 0.6225, 0.1183], ["Mo", 0.5981, 0.1215, 0.064], ["S", 0.2644, 0.7883, 0.0094], ["S", 0.265, 0.7897, 0.1182], ["Mo", 0.7647, 0.4554, 0.0645], ["S", 0.4323, 0.1227, 0.0096], ["S", 0.4315, 0.1219, 0.1183], ["Mo", 0.9316, 0.7889, 0.0641], ["S", 0.5988, 0.4557, 0.0097], ["S", 0.598, 0.4559, 0.1186], ["Mo", 0.9319, 0.2885, 0.0642], ["S", 0.5984, 0.9551, 0.0096], ["S", 0.5976, 0.9546, 0.1184], ["O", 0.4488, 0.1853, 0.5591], ["O", 0.9288, 0.6231, 0.7626], ["B", 0.159, 0.0091, 0.3506], ["O", 0.5142, 0.3981, 0.5197], ["O", 0.7226, 0.6295, 0.4672], ["O", 0.862, 0.7936, 0.2853], ["B", 0.086, 0.8085, 0.6374], ["B", 0.5632, 0.7609, 0.8695], ["N", 0.6596, 0.1922, 0.4181], ["O", 0.6173, 0.0904, 0.6747], ["B", 0.723, 0.1693, 0.3768], ["B", 0.5299, 0.6224, 0.6394], ["B", 0.573, 0.8584, 0.7942], ["N", 0.5043, 0.9284, 0.814], ["O", 0.4012, 0.0802, 0.6979], ["B", 0.0896, 0.3974, 0.4896], ["B", 0.7451, 0.907, 0.5468], ["O", 0.6795, 0.7806, 0.5163], ["O", 0.7905, 0.6109, 0.2282], ["O", 0.0523, 0.7433, 0.9147], ["O", 0.1748, 0.9807, 0.8391], ["B", 0.2359, 0.3419, 0.45], ["N", 0.1332, 0.1919, 0.4536], ["N", 0.4269, 0.1041, 0.8185], ["B", 0.0937, 0.0199, 0.7456], ["B", 0.4674, 0.7881, 0.719], ["B", 0.8882, 0.5685, 0.6029], ["N", 0.0283, 0.877, 0.7689], ["O", 0.0482, 0.0685, 0.5287], ["O", 0.8786, 0.2776, 0.236], ["O", 0.8832, 0.9324, 0.6848], ["B", 0.6709, 0.3999, 0.6312], ["N", 0.0685, 0.0368, 0.3764], ["B", 0.751, 0.2656, 0.2273], ["B", 0.0481, 0.097, 0.4187], ["B", 0.5083, 0.2702, 0.522], ["O", 0.1859, 0.7731, 0.2793], ["O", 0.0908, 0.8791, 0.5405], ["N", 0.099, 0.1302, 0.7695], ["N", 0.4178, 0.8654, 0.6922], ["O", 0.312, 0.1203, 0.6279], ["B", 0.4508, 0.4524, 0.4937], ["O", 0.6131, 0.0354, 0.3647], ["B", 0.4248, 0.8671, 0.8558], ["B", 0.9138, 0.9531, 0.3815], ["B", 0.1355, 0.617, 0.6139], ["O", 0.8995, 0.0238, 0.4197], ["B", 0.6795, 0.2922, 0.7724], ["O", 0.4654, 0.5934, 0.2413], ["N", 0.5678, 0.6663, 0.5886], ["B", 0.5138, 0.0653, 0.2429], ["O", 0.1297, 0.1089, 0.225], ["O", 0.0209, 0.3939, 0.3031], ["O", 0.4036, 0.5274, 0.6538], ["O", 0.8111, 0.7131, 0.7212], ["B", 0.7836, 0.4963, 0.2466], ["O", 0.7395, 0.1542, 0.6024], ["B", 0.9245, 0.5024, 0.4713], ["B", 0.2942, 0.8054, 0.6642], ["B", 0.4251, 0.2134, 0.606], ["O", 0.4198, 0.9658, 0.4209], ["O", 0.2574, 0.9348, 0.4804], ["N", 0.7785, 0.4286, 0.4567], ["O", 0.2979, 0.6669, 0.2338], ["B", 0.5484, 0.052, 0.4038], ["O", 0.2865, 0.8549, 0.5549], ["B", 0.1184, 0.2126, 0.2312], ["O", 0.3909, 0.6448, 0.7207], ["B", 0.8074, 0.5714, 0.4605], ["O", 0.026, 0.5147, 0.7169], ["O", 0.1859, 0.4438, 0.6913], ["O", 0.9072, 0.8531, 0.4923], ["B", 0.9426, 0.734, 0.8904], ["B", 0.6653, 0.2839, 0.4538], ["B", 0.6921, 0.6441, 0.8879], ["O", 0.77, 0.5439, 0.6241], ["N", 0.6659, 0.7316, 0.6586], ["O", 0.8614, 0.655, 0.3511], ["N", 0.3751, 0.3018, 0.8199], ["B", 0.322, 0.5373, 0.6897], ["O", 0.1071, 0.524, 0.5789], ["O", 0.7321, 0.3265, 0.646], ["B", 0.3039, 0.9947, 0.8412], ["N", 0.0561, 0.3449, 0.7641], ["B", 0.8453, 0.7581, 0.3301], ["O", 0.8195, 0.4834, 0.2916], ["O", 0.8868, 0.5051, 0.5621], ["B", 0.8737, 0.5478, 0.3329], ["B", 0.4262, 0.6908, 0.2505], ["O", 0.8128, 0.6714, 0.911], ["B", 0.916, 0.5033, 0.7436], ["B", 0.9303, 0.3732, 0.3386], ["O", 0.948, 0.7794, 0.8454], ["O", 0.9294, 0.4845, 0.3599], ["B", 0.8713, 0.7495, 0.241], ["O", 0.6103, 0.7854, 0.8239], ["O", 0.5585, 0.2254, 0.4863], ["O", 0.375, 0.3868, 0.4545], ["O", 0.4566, 0.7851, 0.8833], ["B", 0.6921, 0.1875, 0.6432], ["O", 0.795, 0.8902, 0.5878], ["O", 0.6392, 0.13, 0.2244], ["O", 0.2507, 0.6788, 0.6395], ["O", 0.8, 0.3748, 0.7489], ["B", 0.4267, 0.9137, 0.5444], ["N", 0.139, 0.0259, 0.695], ["O", 0.7297, 0.016, 0.5367], ["B", 0.0188, 0.9355, 0.5207], ["B", 0.5223, 0.0624, 0.8009], ["O", 0.5851, 0.8533, 0.7469], ["O", 0.9946, 0.8542, 0.6342], ["O", 0.0642, 0.6071, 0.2222], ["B", 0.4641, 0.25, 0.8104], ["B", 0.382, 0.9457, 0.4663], ["B", 0.9241, 0.7409, 0.7508], ["B", 0.6652, 0.0472, 0.5737], ["B", 0.4801, 0.0193, 0.6913], ["B", 0.0787, 0.1796, 0.501], ["N", 0.3988, 0.9933, 0.2642], ["N", 0.2196, 0.8768, 0.6554], ["B", 0.0873, 0.4311, 0.726], ["B", 0.0008, 0.4939, 0.5478], ["O", 0.6345, 0.1504, 0.7735], ["O", 0.6233, 0.7153, 0.9009], ["O", 0.3174, 0.8925, 0.8663], ["O", 0.9532, 0.6415, 0.4662], ["O", 0.1828, 0.4323, 0.4534], ["B", 0.2727, 0.9146, 0.2894], ["B", 0.5504, 0.6564, 0.5416], ["B", 0.0812, 0.2387, 0.7657], ["B", 0.052, 0.8797, 0.8183], ["B", 0.1896, 0.688, 0.2451], ["O", 0.5174, 0.8038, 0.2758], ["O", 0.8442, 0.2378, 0.3529], ["O", 0.6288, 0.5461, 0.8545], ["B", 0.0126, 0.9512, 0.6712], ["O", 0.7285, 0.3745, 0.2213], ["O", 0.1113, 0.3237, 0.2421], ["B", 0.6948, 0.7758, 0.6118], ["O", 0.9531, 0.8398, 0.2086], ["B", 0.7737, 0.7537, 0.4896], ["B", 0.2687, 0.0315, 0.6726], ["B", 0.7844, 0.7938, 0.6921], ["O", 0.602, 0.3414, 0.7942], ["O", 0.8162, 0.8373, 0.3613], ["O", 0.0292, 0.6605, 0.6205], ["B", 0.9986, 0.3332, 0.2605], ["N", 0.0085, 0.4633, 0.4998], ["B", 0.2117, 0.8896, 0.5249], ["N", 0.2287, 0.9725, 0.3254], ["O", 0.456, 0.5725, 0.5099], ["O", 0.4665, 0.931, 0.4985], ["O", 0.523, 0.9579, 0.5793], ["O", 0.5332, 0.3443, 0.6223], ["O", 0.0732, 0.291, 0.5194], ["H", 0.4005, 0.5216, 0.2206], ["H", 0.0142, 0.9379, 0.2176], ["H", 0.0766, 0.563, 0.1949], ["H", 0.4839, 0.8689, 0.2812], ["H", 0.6758, 0.5002, 0.8411], ["H", 0.2697, 0.2375, 0.8193], ["H", 0.142, 0.79, 0.8987], ["H", 0.4078, 0.4046, 0.8162]]}, "definitions": "The barrier for holes is the channel's valence edge less the insulator's, and that for electrons is the insulator's conduction edge less the channel's. By our own rule, the glass's valence edge passes over one filled level for every 20 anions, which in oxides usually puts it 0.2 to 0.7 eV under the highest, and with nitrogen can put it further. Its conduction edge passes over up to as many empty levels that are spread over fewer than ten atoms.", "run_times": ["r²SCAN and HSE06 on the channel in our DFT code, 2 runs (3 to 12 atoms): 8 to 30 s each on 16 vCPUs (AMD EPYC, Intel Xeon).", "melt, quench and vibrations of the glass with PET-MAD, 6 runs (137 atoms): 1,628 to 3,449 s each on 4 vCPUs (AMD EPYC, Intel Xeon).", "r²SCAN relaxation of the glass in our DFT code, 6 runs (137 atoms): 357 to 791 s each on 16 vCPUs (AMD EPYC, Intel Xeon).", "levels of the glass in our DFT code, once with HSE06 and twice with dielectric-dependent PBE0, 6 runs (137 atoms): 206 to 301 s each on 16 vCPUs (AMD EPYC).", "melt and quench of the film with PET-MAD, 16 runs (163 atoms): 1,850 to 3,178 s each on 4 vCPUs (AMD EPYC).", "relaxation of the sheet on the film with PET-MAD and D3, 16 runs (199 atoms): 278 to 2,195 s each on 4 vCPUs (AMD EPYC, Intel Xeon).", "r²SCAN+rVV10 relaxation of the stack in our DFT code, 16 runs (199 atoms): 59 to 230 s each on 16 vCPUs (AMD EPYC, Intel Xeon)."]}